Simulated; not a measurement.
{"formula": "Hf3GeP2", "space_group": "Immm", "property": "optical response and colour of a metal", "method": {"name": "r²SCAN", "program": "dft", "known_error": "In our tests on 21 metals, its reflectance near 633 nm missed the measured one by 4 percentage points in the median, but by 19 to 28 in copper, TiN and AuAl₂, and in an earlier test by 38 in VN."}, "notes": ["The spectrum is that of independent particles, without local fields or spin–orbit coupling. The free electrons' damping isn't calculated, but taken as 0.1 eV. The transitions between bands are smeared by 0.1 eV, and their lifetimes, which would smooth peaks and dips, are left out.", "A reflectance is a flat surface's at normal incidence, and the colour is that of its mirror reflection in daylight. They and ε are means over polarisations. The film is free-standing and has that mean ε, and the sunlight is AM1.5G. The sphere is far smaller than the wavelength, and a value for a range is a mean over photon energy. The dip is the lowest clear local minimum from 390 to 750 nm, and its place is only rough.", "The lowest plasmon is taken as the first energy at which ε₁ rises through zero with an ε₂ under 2, or under 5 if that zero is sharp. The strongest peak of energy loss can lie far higher. Over 8 eV ε₁ often grazes zero, so the plasmon can be many eV wide, and another zero could have counted. Its energy hasn't been tested against measurement."], "values": {"unscreened_plasma_energy_of_free_electrons_eV": 5.31, "least_unscreened_plasma_energy_over_polarisations_eV": 4.65, "polarisation_of_plasmon_and_onset": "along b", "lowest_plasmon_eV": 19.3, "interband_onset_eV": null, "reflectance_percent": {"450 nm": 46, "550 nm": 43, "633 nm": 40, "650 nm": 40}, "permittivity_at_633_nm": {"ε1": 5.1, "ε2": 12}, "dip_in_reflectance": {"wavelength_nm": 650, "reflectance_percent": 40}, "interband_ε2": {"0.5 eV": 43, "0.75 eV": 27, "1 eV": 15, "1.25 eV": 13, "1.5 eV": 11, "2 eV": 12, "3 eV": 14, "5 eV": 11}, "colour_CIELAB": {"L*": 71, "a*": -1, "b*": -4, "C*": 4}, "sunlight_absorbed_by_an_opaque_piece_percent": 46, "daylight_through_a_10_nm_film_percent": 31, "width_of_hyperbolic_range_eV": 0.0, "absorption_of_a_small_sphere_in_water_um2_per_um3": {"400 to 700 nm": 14, "700 to 1350 nm": 9.4}, "mean_interband_ε2_from_800_to_2500_nm": 21}, "structure": {"cell": {"a": 3.74, "b": 5.284, "c": 11.215}, "sites": [["Hf", "2a", 0, 0, 0], ["Hf", "4i", 0, 0, 0.3261], ["Ge", "2d", 0.5, 0, 0.5], ["P", "4j", 0.5, 0, 0.1647]], "relaxed_in": "r²SCAN", "starting_structure": "a calculated one from the Alexandria database"}, "ground_state": {"method": "r²SCAN", "program": "dft", "energy_above_hull_meV_per_atom": 44, "magnetic_order": "none"}, "notes_on_the_results": {"notes": ["The free electrons' plasma energy is 5.31 eV (5.3 along a, 5.9 along b and 4.6 along c). The plasmon is given for light polarised along b, where the crystal conducts best. That polarisation's ε₁ first rises through zero at 1.55 eV, but with an ε₂ of 9.7 that is too damped to count as a plasmon. The lowest zero that is sharp, or has little loss, is the plasmon at 19.30 eV.", "Up to 8 eV, the mean ε₂ of the transitions between bands has a local peak of 16 at 2.8 eV. For light polarised along b, the ε₂ of the transitions between bands is already over 1 at 0.3 eV, the lowest energy that is looked at, so no onset is given. A clear window, in which it stays under 1 just above the plasmon, is looked for only where the plasmon lies under 5 eV.", "At 633 nm, depending on the polarisation, it reflects 42% along a, 38% along b and 40% along c, a contrast of 4 points.", "Between 0.5 and 5 eV, a small sphere of it in water absorbs with its most prominent peak at 1.60 eV, where its cross-section for each volume is 13 μm² per μm³ and ε is 1.0 + 9.6i for the polarisation that absorbs most. By 5 eV that cross-section has risen further, to 41. The sphere's plasmon needs ε₁ near −3.5 and a small ε₂.", "From 5.28 eV to 5.48 eV, ε₁ is negative for one polarisation and positive for another, and that is the widest of several such stretches. But to count as hyperbolic it has to be larger in size than ε₂ in both, and no such range is 0.05 eV wide. Within that stretch it comes nearest at 5.34 eV, where ε is 0.44 + 11i along a, −0.45 + 11i along b and 0.01 + 11i along c."]}, "run_times": {"this_property": ["r²SCAN single point with independent-particle optics (6 atoms, 540 k-points, 270-point k-mesh for the optics, 101 bands, k·p interpolation between the k-points): 80 s on 4 vCPUs (AMD EPYC)."]}}